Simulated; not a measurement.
{"formula": "KAu2", "space_group": "P6_3/mmc", "property": "Raman spectrum", "method": {"name": "harmonic modes at Γ, from force constants by perturbation theory in r²SCAN", "program": "The DFT code, with our own scripts for the modes and their symmetries", "known_error": "In our tests on 8 metals, half of 23 measured Raman lines were met within 2.1%, but three were 13 to 15% off."}, "notes": ["The lines' areas aren't calculated.", "The k-points can move a metal's low modes far: in our tests a denser mesh raised one by half in one metal, and made a large imaginary one real in another.", "The values leave out spin–orbit coupling."], "caution": "Some of these results are doubtful; see the notes after them.", "values": {"lines_allowed_by_symmetry": 7, "strongest_line_cm-1": null, "strongest_line_percent_of_area": null, "strongest_line_efficiency_1e-9_per_cm_per_sr": null, "total_efficiency_1e-9_per_cm_per_sr": null, "lines": [{"frequency_cm-1": 33, "symmetry": "E2g", "kinetic_energy_and_motion": "Au 99%"}, {"frequency_cm-1": 58, "symmetry": "E1g", "kinetic_energy_and_motion": "Au 100%"}, {"frequency_cm-1": 94, "symmetry": "E2g", "kinetic_energy_and_motion": "Au 94%"}, {"frequency_cm-1": 139, "symmetry": "A1g", "kinetic_energy_and_motion": "K 78%, Au 22%"}, {"frequency_cm-1": 153, "symmetry": "E1g", "kinetic_energy_and_motion": "K 100%"}, {"frequency_cm-1": 153, "symmetry": "A1g", "kinetic_energy_and_motion": "Au 78%, K 22%"}, {"frequency_cm-1": 158, "symmetry": "E2g", "kinetic_energy_and_motion": "K 93%"}], "optical_modes_by_where_symmetry_allows_them": {"Raman": "2A1g + 2E1g + 3E2g", "infrared": "2A2u + 3E1u", "neither Raman nor infrared": "A2g + 2B1g + B1u + 3B2u + 3E2u"}}, "structure": {"cell": {"a": 5.659, "c": 9.852}, "sites": [["K", "4f", "1/3", "2/3", 0.0605], ["Au", "2a", 0, 0, 0], ["Au", "6h", 0.833, 0.666, 0.25]], "relaxed_in": "r²SCAN", "starting_structure": "a measured one from the Crystallography Open Database"}, "ground_state": {"method": "r²SCAN", "program": "dft", "energy_above_hull_meV_per_atom": 0, "magnetic_order": "none"}, "notes_on_the_results": {"notes": ["In r²SCAN the crystal has no gap, so any laser would be in resonance.", "A separate calculation of its harmonic spectrum, by frozen waves, found no imaginary mode at its own wavevectors."]}, "run_times": {"this_property": ["r²SCAN DFPT Γ-point phonons with their ground state (12 atoms, 405 k-points): 20 min on 16 vCPUs (Intel Xeon)."]}}